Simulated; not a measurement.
{"material": "amorphous Ba₀.₇Hf₀.₃O₀.₇₉N₀.₃₄ on 4H-SiC", "family": "amorphous insulators on GaN and silicon carbide", "design": {"channel": "4H-SiC", "host": "Ba", "guest": "Hf", "share": 0.3, "nitrogen": 0.3}, "what": "one cell of amorphous Ba₀.₇Hf₀.₃O₀.₇₉N₀.₃₄", "formula": "Ba30Hf13N14O35", "method": "Quenched from the melt with the learned potential PET-MAD, which also gave the vibrations, and relaxed with its cell in r²SCAN (our DFT code). The gap with vibrations is from one snapshot, so its difference from the gap at rest is noisy. A gap is at Γ. It passes over one filled level for every 20 anions, and up to as many empty ones that are spread over fewer than ten atoms. The optical permittivity is from r²SCAN in VASP.", "check_against_measurements": {"summary": "Barriers for holes were compared with 18 photoemission values from three groups, mostly of simple oxides on GaN. A change of insulator within one group's values was 0.63 eV off, against 1.03 eV for predicting no change, but among the metal oxides alone it was hardly better than predicting no change. Barriers for electrons failed the same check (1.6 eV off, no better than no change), and oxynitrides, the interface's own dipole and the other properties are unchecked.", "properties": {"barrier for holes": {"bar": "missed, with an error in a change of 0.63 eV, where 0.5 was allowed and predicting no change gives 1.03", "least_change_taken_as_resolved": "0.65 eV"}}, "failed": {"barrier for electrons": "an error in a change of 1.63 eV, against a bar of 0.50 and 1.60 for predicting no change"}}, "known_limit": "Against 12 measured cases on GaN and SiC, ten of this method's conduction edges were within about 0.8 eV, as often high as low. MgO's was about 3 eV too low, and that of an oxide of Al and Ti 1.5 eV too high. So a change in the barrier for electrons between insulators was no better than predicting none.", "caveats": ["By our own rule, a cell is partly crystallised if its cations' strongest Bragg peak is over half a perfect crystal's. Glassy ones have 0.15 to 0.4 of it, and some lie between.", "The hybrid's gaps of these glasses can miss those of real films by about 2 eV either way. Silica's is 9.9 eV against a measured 8.9 (Afanas'ev and Stesmans, 2000), and MgO's barriers on GaN are 2.3 eV for holes and 0.1 for electrons, against a measured 1.2 and 2.8 (Supardan and colleagues, 2019)."], "quench_ps": 13.8, "partly_crystallised": false, "gap_ev": {"r2scan": 1.928, "hse06": 2.609, "dielectric_dependent_pbe0": 3.389, "dielectric_dependent_pbe0_with_vibrations": 3.342}, "cations": {"Ba": {"anions_around": 4.867, "median_bond_angstrom": 2.705}, "Hf": {"anions_around": 4.154, "median_bond_angstrom": 2.017}}, "largest_force_left_ev_angstrom": 0.043, "structure_from_learned_potential": {"lattice_angstrom": [[12.717, 0.0, 0.0], [0.0, 12.717, 0.0], [0.0, 0.0, 12.717]], "sites_fractional": [["Ba", 0.2348, 0.8966, 0.8914], ["O", 0.9446, 0.3798, 0.0462], ["O", 0.5412, 0.072, 0.1678], ["Ba", 0.2022, 0.6907, 0.6573], ["Hf", 0.7987, 0.4095, 0.093], ["O", 0.3917, 0.2148, 0.2522], ["Ba", 0.5534, 0.7261, 0.7369], ["N", 0.2465, 0.5603, 0.8092], ["Hf", 0.6995, 0.9515, 0.4966], ["N", 0.8746, 0.6152, 0.5324], ["Hf", 0.4015, 0.1415, 0.1095], ["Ba", 0.6239, 0.4449, 0.3242], ["Hf", 0.0101, 0.635, 0.4469], ["O", 0.0874, 0.8204, 0.7571], ["Ba", 0.9036, 0.7369, 0.7095], ["Ba", 0.873, 0.2798, 0.8455], ["N", 0.6844, 0.0615, 0.6096], ["Ba", 0.4934, 0.1512, 0.7891], ["Ba", 0.5188, 0.922, 0.9716], ["O", 0.8508, 0.2634, 0.6348], ["O", 0.0884, 0.0393, 0.9103], ["Ba", 0.4556, 0.6938, 0.3881], ["O", 0.4849, 0.7404, 0.9164], ["O", 0.708, 0.9331, 0.0468], ["Hf", 0.721, 0.0042, 0.7576], ["O", 0.7762, 0.7524, 0.325], ["O", 0.8543, 0.9282, 0.7727], ["Ba", 0.1273, 0.6819, 0.183], ["Ba", 0.7182, 0.4739, 0.6144], ["Ba", 0.6428, 0.8995, 0.2296], ["Ba", 0.2315, 0.1939, 0.8752], ["Hf", 0.8575, 0.6571, 0.227], ["N", 0.7602, 0.5482, 0.1629], ["O", 0.3738, 0.3236, 0.7721], ["Ba", 0.0512, 0.4022, 0.2178], ["O", 0.6054, 0.2959, 0.6864], ["O", 0.4647, 0.802, 0.1976], ["Ba", 0.9725, 0.9191, 0.3206], ["Ba", 0.5324, 0.4056, 0.8878], ["Ba", 0.4501, 0.3354, 0.5508], ["O", 0.2917, 0.458, 0.5827], ["O", 0.2595, 0.2224, 0.0788], ["N", 0.6669, 0.2811, 0.4555], ["Ba", 0.0021, 0.3998, 0.6173], ["O", 0.7378, 0.818, 0.57], ["O", 0.1089, 0.5416, 0.5236], ["N", 0.6483, 0.5612, 0.7848], ["O", 0.1959, 0.3766, 0.3569], ["O", 0.2524, 0.7858, 0.0651], ["Ba", 0.4082, 0.9799, 0.5909], ["Ba", 0.8741, 0.8593, 0.9794], ["Hf", 0.2582, 0.4242, 0.735], ["O", 0.1722, 0.5051, 0.1008], ["O", 0.485, 0.1931, 0.9836], ["N", 0.1224, 0.3516, 0.7746], ["O", 0.8356, 0.6803, 0.9042], ["O", 0.7528, 0.2917, 0.1864], ["Ba", 0.8448, 0.1962, 0.339], ["Hf", 0.3239, 0.8734, 0.1695], ["Ba", 0.1254, 0.0791, 0.1116], ["Ba", 0.3388, 0.4031, 0.1768], ["Hf", 0.7064, 0.2227, 0.5959], ["O", 0.7245, 0.1284, 0.8465], ["N", 0.2348, 0.6492, 0.3692], ["N", 0.2146, 0.8946, 0.2858], ["O", 0.0243, 0.1238, 0.286], ["Hf", 0.2522, 0.4998, 0.4328], ["N", 0.9752, 0.5837, 0.2989], ["N", 0.7322, 0.4066, 0.9515], ["O", 0.4035, 0.4819, 0.3815], ["N", 0.0564, 0.7891, 0.4635], ["Ba", 0.6791, 0.1489, 0.049], ["Ba", 0.5979, 0.6455, 0.0599], ["Ba", 0.536, 0.1367, 0.3604], ["Hf", 0.777, 0.5396, 0.8665], ["N", 0.6306, 0.5987, 0.4676], ["O", 0.4754, 0.5013, 0.0616], ["O", 0.7822, 0.0041, 0.3759], ["O", 0.9345, 0.7707, 0.1523], ["N", 0.3299, 0.0028, 0.0797], ["O", 0.5915, 0.9284, 0.7847], ["Ba", 0.0677, 0.4979, 0.9212], ["Ba", 0.2322, 0.1741, 0.3692], ["O", 0.5625, 0.9289, 0.4372], ["Ba", 0.0352, 0.0001, 0.727], ["Hf", 0.7524, 0.6933, 0.4701], ["Ba", 0.3335, 0.6217, 0.9784], ["Hf", 0.209, 0.7985, 0.4149], ["O", 0.3312, 0.0318, 0.7759], ["O", 0.319, 0.8143, 0.5281], ["O", 0.3842, 0.1522, 0.4977], ["O", 0.8825, 0.4797, 0.7694]]}, "structure_after_r2scan": {"lattice_angstrom": [[12.69, -0.012, 0.213], [-0.012, 12.516, 0.021], [0.213, 0.021, 12.976]], "sites_fractional": [["Ba", 0.2477, 0.8866, 0.8948], ["O", 0.9423, 0.3897, 0.0474], ["O", 0.5457, 0.0707, 0.1647], ["Ba", 0.1968, 0.6866, 0.6493], ["Hf", 0.7949, 0.4156, 0.0926], ["O", 0.3949, 0.2136, 0.249], ["Ba", 0.5456, 0.7321, 0.7417], ["N", 0.2398, 0.561, 0.8011], ["Hf", 0.6945, 0.9555, 0.4982], ["N", 0.8696, 0.614, 0.5336], ["Hf", 0.4057, 0.1383, 0.109], ["Ba", 0.6234, 0.4482, 0.3352], ["Hf", 0.0007, 0.6288, 0.44], ["O", 0.0929, 0.82, 0.7547], ["Ba", 0.9053, 0.7439, 0.7066], ["Ba", 0.872, 0.2817, 0.8414], ["N", 0.6811, 0.0639, 0.6117], ["Ba", 0.4896, 0.148, 0.7895], ["Ba", 0.5359, 0.9249, 0.978], ["O", 0.8446, 0.273, 0.6322], ["O", 0.0893, 0.0235, 0.929], ["Ba", 0.4586, 0.7005, 0.3946], ["O", 0.4701, 0.7505, 0.9169], ["O", 0.7243, 0.9361, 0.0529], ["Hf", 0.726, 0.007, 0.7545], ["O", 0.7795, 0.7516, 0.3291], ["O", 0.863, 0.9369, 0.7707], ["Ba", 0.1285, 0.674, 0.1868], ["Ba", 0.7166, 0.4801, 0.6268], ["Ba", 0.6512, 0.9016, 0.2304], ["Ba", 0.2267, 0.1957, 0.8889], ["Hf", 0.856, 0.6587, 0.2245], ["N", 0.7539, 0.5609, 0.1533], ["O", 0.3683, 0.3237, 0.7793], ["Ba", 0.0556, 0.3867, 0.2045], ["O", 0.5981, 0.2983, 0.684], ["O", 0.4749, 0.7954, 0.1958], ["Ba", 0.9641, 0.9182, 0.3192], ["Ba", 0.535, 0.4019, 0.8893], ["Ba", 0.4453, 0.3352, 0.5524], ["O", 0.2761, 0.4485, 0.5815], ["O", 0.2595, 0.2147, 0.0885], ["N", 0.6645, 0.2804, 0.4549], ["Ba", 0.0036, 0.4004, 0.6203], ["O", 0.739, 0.8236, 0.5706], ["O", 0.1035, 0.5402, 0.5123], ["N", 0.6558, 0.5795, 0.7988], ["O", 0.1975, 0.3791, 0.3472], ["O", 0.2554, 0.7774, 0.0696], ["Ba", 0.3958, 0.9827, 0.5878], ["Ba", 0.8946, 0.862, 0.9777], ["Hf", 0.2515, 0.4186, 0.7351], ["O", 0.1734, 0.5018, 0.0916], ["O", 0.4875, 0.1904, 0.9826], ["N", 0.115, 0.3453, 0.7802], ["O", 0.8716, 0.6756, 0.9013], ["O", 0.7493, 0.2964, 0.1867], ["Ba", 0.8418, 0.2047, 0.3379], ["Hf", 0.3325, 0.8643, 0.167], ["Ba", 0.132, 0.0589, 0.1216], ["Ba", 0.3405, 0.4027, 0.1789], ["Hf", 0.7029, 0.2264, 0.5937], ["O", 0.7191, 0.1308, 0.843], ["N", 0.2456, 0.6471, 0.362], ["N", 0.2209, 0.8955, 0.2807], ["O", 0.0241, 0.1269, 0.2861], ["Hf", 0.2516, 0.4965, 0.4301], ["N", 0.965, 0.5737, 0.2956], ["N", 0.7343, 0.4061, 0.9528], ["O", 0.4069, 0.4754, 0.3899], ["N", 0.0519, 0.784, 0.4472], ["Ba", 0.6844, 0.1521, 0.0471], ["Ba", 0.5841, 0.6496, 0.0619], ["Ba", 0.5338, 0.137, 0.3566], ["Hf", 0.7831, 0.5463, 0.8736], ["N", 0.6274, 0.6017, 0.4787], ["O", 0.4691, 0.4976, 0.0534], ["O", 0.7768, 0.0091, 0.3768], ["O", 0.9404, 0.7738, 0.1552], ["N", 0.3413, 0.9938, 0.0759], ["O", 0.6001, 0.9261, 0.7904], ["Ba", 0.0583, 0.51, 0.9175], ["Ba", 0.2308, 0.1718, 0.3619], ["O", 0.5583, 0.9285, 0.4428], ["Ba", 0.0546, 0.006, 0.7424], ["Hf", 0.7505, 0.6962, 0.4736], ["Ba", 0.3256, 0.6114, 0.9703], ["Hf", 0.2078, 0.7969, 0.4066], ["O", 0.3196, 0.035, 0.7737], ["O", 0.3102, 0.8165, 0.5207], ["O", 0.3778, 0.152, 0.4922], ["O", 0.8781, 0.4796, 0.7694]]}, "run_times": ["r²SCAN and HSE06 on the channel's crystal in our DFT code (8 atoms): 8 s on 16 vCPUs (Intel Xeon).", "melt, quench and vibrations of the glass with PET-MAD, 6 runs (92 atoms): 1,014 to 1,491 s each on 4 vCPUs (AMD EPYC, Intel Xeon).", "r²SCAN relaxation of the glass in our DFT code, 6 runs (92 atoms): 369 to 1,462 s each on 16 vCPUs (Intel Xeon).", "levels of the glass in our DFT code, once with HSE06 and twice with dielectric-dependent PBE0, 6 runs (92 atoms): 585 to 934 s each on 16 vCPUs (Intel Xeon).", "melt and quench of the insulator on the channel with PET-MAD, 10 runs (270 atoms): 1,152 to 1,790 s each on 16 vCPUs (AMD EPYC, Intel Xeon).", "r²SCAN relaxation of the stack in our DFT code, 10 runs (366 atoms): 453 to 1,149 s each on 16 vCPUs (Intel Xeon)."]}